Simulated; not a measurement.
{"formula": "Ba3Sr3Sb2As4", "space_group": "P-62m", "property": "spin–orbit splittings at the band edges", "method": {"name": "r²SCAN with spin–orbit coupling", "program": "dft", "known_error": "In our tests on 11 semiconductors with no atom heavier than tellurium, r²SCAN's split-off energies were typically 5% under the measured ones (in Carrier and Wei, arXiv:cond-mat/0403409), while its gaps are usually too narrow, and its spin splittings have had only one test against measurement (Sakano et al., arXiv:1205.3005)."}, "notes": ["The bands, and so the gap, were made self-consistent with spin–orbit coupling, with no atom moved.", "The remaining notes are on the crystal's structure and ground state.", "With spin–orbit coupling a gap in r²SCAN+rVV10 is usually too narrow, so it needn't be nearer the real one than the gap without."], "caution": "The crystal's structure or ground state is in some doubt; see the notes after the results.", "values": {"r²SCAN_gap_without_the_coupling_eV": 0.4, "r²SCAN_gap_with_the_coupling_eV": 0.27, "valence_top_at": "Γ", "conduction_bottom_at": "A", "valence_spin_splitting_meV": 0, "valence_spin_splitting_coefficient_α_eV_Å": "under 0.05", "conduction_spin_splitting_meV": 0, "conduction_spin_splitting_coefficient_α_eV_Å": "under 0.05"}, "structure": {"cell": {"a": 8.626, "c": 6.579}, "sites": [["Ba", "3f", 0.3696, 0, 0], ["Sr", "3g", 0.6729, 0, 0.5], ["Sb", "2e", 0, 0, 0.2187], ["As", "4h", "1/3", "2/3", 0.307]], "relaxed_in": "r²SCAN+rVV10", "starting_structure": "a calculated one from the Open Quantum Materials Database"}, "ground_state": {"method": "r²SCAN+rVV10", "program": "dft", "energy_above_hull_meV_per_atom": 14, "magnetic_order": "none"}, "notes_on_the_results": {"notes": ["Without the coupling, neither edge is a threefold level that lies clear of the other bands, so no split-off energy is given.", "Spins at the valence edge: the band's two branches lie within 1 meV of each other. Near Γ they have no splitting that is linear in k, or one with a coefficient under 0.05 eV Å. The fit gives about 0.009, which is too small to be resolved here.", "Spins at the conduction edge: the band's two branches lie within 1 meV of each other. Near A they have no splitting that is linear in k, or one with a coefficient under 0.05 eV Å.", "The remaining notes are on the crystal's structure and ground state.", "In r²SCAN+rVV10, a gap as narrow as this crystal's is often half the real one, or less."]}, "run_times": {"this_property": ["r²SCAN single point, 2 runs (12 atoms): 13 s (36 k-points) and 23 s (150 k-points) on 4 vCPUs (AMD EPYC).", "r²SCAN single point with band energies (12 atoms, 80 k-points, bands at 60 k-points): 18 s on 16 vCPUs (AMD EPYC).", "r²SCAN single point with band energies (12 atoms, 80 k-points, bands at 14 k-points): 21 s on 4 vCPUs (AMD EPYC).", "r²SCAN+SOC single point with band energies (12 atoms, 4×4×4 k-mesh, with a search for the band edges over many further k-points): 64 s on 16 vCPUs (AMD EPYC).", "Together these used 26 vCPU-minutes."]}}